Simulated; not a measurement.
{"formula": "Fe7Zn", "space_group": "I4/mmm", "property": "surface energy and work function", "of": {"face": "(1 1 0)", "terminations": ["Fe3Zn, with 4 Fe at 1.43 Å beneath it as cut", "4 Fe, with Fe3Zn at 1.43 Å beneath it as cut"]}, "method": {"name": "r²SCAN on a slab", "program": "dft", "known_error": "In our r²SCAN tests on four faces of Fe and Ni, work functions were 0.25 to 1.0 eV too low, and Fe's mean surface energy matched measurement; other magnets' are untested."}, "notes": ["The slab was started in the crystal's magnetic order, and no other was tried at the face.", "The surface stress is rough: in our test on one face of a metal, it went from 0.8 to 1.9 N/m with the mesh and the thickness.", "The moments are sizes, for each element's outermost atoms, however deep those lie. Each is within a sphere whose radius is about 0.4 of its atom's shortest bond, so a change in that bond at the face changes the value by that alone.", "The cut breaks 54.3 Fe–Fe (2.47 to 2.87 Å) and 18.1 Fe–Zn (2.50 to 2.87 Å) bonds per nm², for the two new faces together.", "The slab's two sides differ, so its energy and stress are their means, and any pair of numbers is in the order of the terminations.", "The slab is bare and stoichiometric. A learned potential (PET-OMat) chose its cut and starting positions, from which r²SCAN relaxed it, with its middle held. A reconstruction may have been missed, and no other thickness was tried.", "The remaining notes are on the crystal's structure and ground state.", "r²SCAN puts the magnetic metals Cr, Fe and Co too low in energy beside many of their compounds, so one that has been made can seem unstable, most of all where that element is among its competing phases.", "r²SCAN can give a metal moments that are too large, or that the real one lacks, and can choose the wrong order."], "structure": {"cell": {"a": 4.057, "c": 11.557}, "sites": [["Fe", "2a", 0, 0, 0], ["Fe", "4e", 0, 0, 0.2491], ["Fe", "8g", 0, 0.5, 0.1269], ["Zn", "2b", 0, 0, 0.5]], "relaxed_in": "r²SCAN", "starting_structure": "a calculated one from the Alexandria database", "slab": {"atoms": 32, "thickness_A": 11.5, "surface_cell": {"a": 5.74, "b": 6.45, "gamma": 116.4}}}, "values": {"mean_surface_energy_J_per_m2": 2.22, "work_function_eV": [3.77, 3.77], "mean_tensile_surface_stress_averaged_over_directions_N_per_m": 2.3, "outer_atoms_move_out_from_slab_middle_A": [{"Fe": -0.08, "Zn": 0.02}, {"Fe": -0.01}], "moment_within_spheres_of_topmost_atoms_μB": [{"Fe": 3.09}, {"Fe": 3.09}], "their_moment_within_spheres_in_the_crystal_μB": [{"Fe": 2.72}, {"Fe": 2.78}]}, "ground_state": {"method": "r²SCAN", "program": "dft", "energy_above_hull_meV_per_atom": 18, "magnetic_order": "ferromagnetic"}, "run_times": {"this_property": ["The learned potential PET-OMat, first guess at the structure, which DFT may not use (8 atoms): 8 s on 4 vCPUs (Intel Xeon).", "The learned potential PET-OMat, screening and relaxations of candidate slabs, 3 runs (at most 96 atoms): from 35 s (1 face) to 2.4 min (14 faces) on 16 vCPUs (AMD EPYC), summing to 3.7 min.", "r²SCAN relaxation in a fixed cell, 4 runs (spin-polarised, cell with vacuum): from 3.8 min (16 atoms, 81 k-points, 4 steps) to 9.5 min (48 atoms, 27 k-points, 4 steps) on 16 vCPUs, summing to 28 min.", "r²SCAN single point, 8 runs (spin-polarised): from 64 s (16 atoms, 196 k-points, cell with vacuum) to 23 min (48 atoms, 70 k-points, cell with vacuum) on 16 vCPUs, summing to 51 min.", "Together these used 22 vCPU-hours.", "These runs were for 4 cuts of its faces together."]}}